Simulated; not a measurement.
{"formula": "BaCu3V2O8(OH)2", "space_group": "P-1", "property": "a calculation that gave no result", "of": {"calculation": "magnetocrystalline anisotropy", "settings": {"functional": "r2SCAN", "self-consistent": false}}, "method": {"name": "magnetocrystalline anisotropy, for the crystal as relaxed in r²SCAN+U (U = 3 eV on Cu and 1 eV on V)", "program": "dft"}, "notes": ["The remaining notes are on the crystal's structure and ground state.", "In our tests on ten oxides and oxychlorides of divalent Cu, the gap in r²SCAN with a U missed measured ones by 0.4 eV on average, and was from 1.0 too narrow to 0.4 too wide.", "r²SCAN+U can choose the wrong magnetic order, or give one to a crystal that really has none.", "With a U, an order of the d orbitals can distort a crystal far more than it really does."], "structure": {"cell": {"a": 5.846, "b": 5.953, "c": 7.637, "alpha": 67.76, "beta": 88.39, "gamma": 60.77}, "sites": [["Ba", "1a", 0, 0, 0], ["Cu", "1b", 0, 0, 0.5], ["Cu", "1g", 0, 0.5, 0.5], ["Cu", "1h", 0.5, 0.5, 0.5], ["V", "2i", 0.3911, 0.197, 0.2309], ["O", "2i", 0.2009, 0.5931, 0.623], ["O", "2i", 0.2491, 0.9879, 0.3106], ["O", "2i", 0.2719, 0.013, 0.7051], ["O", "2i", 0.2717, 0.4582, 0.3239], ["O", "2i", 0.3096, 0.3597, 0.9899], ["H", "2i", 0.2424, 0.5026, 0.7684]], "relaxed_in": "r²SCAN+U (U = 3 eV on Cu and 1 eV on V)", "starting_structure": "a measured one from the Crystallography Open Database"}, "ground_state": {"method": "r²SCAN+U", "program": "dft", "energy_above_hull_meV_per_atom": 0, "magnetic_order": "ferrimagnetic"}, "notes_on_the_results": {"notes": ["The anisotropy is not settled, since second variation couldn't be solved, and self-consistent runs alone aren't made for an order of so low a symmetry. The finest k-mesh has 90 points, with a smearing of 0.05 eV.", "The remaining notes are on the crystal's structure and ground state.", "The crystal's relaxation began in space group C2/m with 18 atoms in the primitive cell, and didn't keep that symmetry."]}, "run_times": {"this_calculation": ["r²SCAN single point with force-theorem magnetic anisotropy, stopped by an error (18 atoms, 48 k-points, spin-polarised): 33 s on 16 vCPUs (AMD EPYC).", "r²SCAN single point, 2 runs (18 atoms, spin-polarised): 21 s (48 k-points) and 29 s (90 k-points) on 16 vCPUs (AMD EPYC).", "pymatgen, Ewald sums of magnetic dipoles: 1 s on 4 vCPUs (AMD EPYC).", "Together these used 22 vCPU-minutes."]}}